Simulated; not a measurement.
{"material": "amorphous Si₀.₉Ti₀.₁O₁.₂₂N₀.₅₂ on 4H-SiC", "family": "amorphous insulators on GaN and silicon carbide", "design": {"channel": "4H-SiC", "host": "Si", "guest": "Ti", "share": 0.1, "nitrogen": 0.3}, "what": "one cell of amorphous Si₀.₉Ti₀.₁O₁.₂₂N₀.₅₂", "formula": "Ti4N22O51Si38", "method": "Quenched from the melt with the learned potential PET-MAD, which also gave the vibrations, and relaxed with its cell in r²SCAN (our DFT code). The gap with vibrations is from one snapshot, so its difference from the gap at rest is noisy. A gap is at Γ. It passes over one filled level for every 20 anions, and up to as many empty ones that are spread over fewer than ten atoms. The optical permittivity is from r²SCAN in VASP.", "check_against_measurements": {"summary": "Barriers for holes were compared with 18 photoemission values from three groups, mostly of simple oxides on GaN. A change of insulator within one group's values was 0.63 eV off, against 1.03 eV for predicting no change, but among the metal oxides alone it was hardly better than predicting no change. Barriers for electrons failed the same check (1.6 eV off, no better than no change), and oxynitrides, the interface's own dipole and the other properties are unchecked.", "properties": {"barrier for holes": {"bar": "missed, with an error in a change of 0.63 eV, where 0.5 was allowed and predicting no change gives 1.03", "least_change_taken_as_resolved": "0.65 eV"}}, "failed": {"barrier for electrons": "an error in a change of 1.63 eV, against a bar of 0.50 and 1.60 for predicting no change"}}, "known_limit": "Against 12 measured cases on GaN and SiC, ten of this method's conduction edges were within about 0.8 eV, as often high as low. MgO's was about 3 eV too low, and that of an oxide of Al and Ti 1.5 eV too high. So a change in the barrier for electrons between insulators was no better than predicting none.", "caveats": ["By our own rule, a cell is partly crystallised if its cations' strongest Bragg peak is over half a perfect crystal's. Glassy ones have 0.15 to 0.4 of it, and some lie between.", "The hybrid's gaps of these glasses can miss those of real films by about 2 eV either way. Silica's is 9.9 eV against a measured 8.9 (Afanas'ev and Stesmans, 2000), and MgO's barriers on GaN are 2.3 eV for holes and 0.1 for electrons, against a measured 1.2 and 2.8 (Supardan and colleagues, 2019)."], "quench_ps": 13.8, "partly_crystallised": false, "density_g_cm3": 2.465, "optical_permittivity_zz": 2.738, "gap_ev": {"r2scan": 3.598, "hse06": 4.701, "dielectric_dependent_pbe0": 6.554, "dielectric_dependent_pbe0_with_vibrations": 6.842}, "cations": {"Si": {"anions_around": 3.947, "median_bond_angstrom": 1.649}, "Ti": {"anions_around": 5.5, "median_bond_angstrom": 1.939}}, "largest_force_left_ev_angstrom": 0.06, "structure_from_learned_potential": {"lattice_angstrom": [[11.732, 0.0, 0.0], [0.0, 11.732, 0.0], [0.0, 0.0, 11.732]], "sites_fractional": [["O", 0.2117, 0.2791, 0.4493], ["O", 0.9465, 0.3093, 0.5681], ["O", 0.698, 0.3406, 0.0282], ["N", 0.1155, 0.27, 0.2479], ["Si", 0.6393, 0.0155, 0.1333], ["O", 0.3223, 0.1915, 0.7699], ["O", 0.1662, 0.793, 0.9568], ["Si", 0.794, 0.3019, 0.2433], ["Si", 0.6931, 0.3749, 0.6445], ["Si", 0.534, 0.207, 0.2231], ["N", 0.7485, 0.9784, 0.0639], ["Si", 0.6347, 0.8381, 0.7514], ["Si", 0.0367, 0.3346, 0.1502], ["O", 0.6667, 0.7041, 0.7562], ["Si", 0.7267, 0.9435, 0.5191], ["O", 0.006, 0.4722, 0.1687], ["Si", 0.8707, 0.366, 0.4673], ["Si", 0.4104, 0.4426, 0.299], ["Si", 0.2111, 0.4293, 0.9379], ["Si", 0.0457, 0.5756, 0.4681], ["O", 0.1931, 0.8553, 0.4345], ["N", 0.7434, 0.2622, 0.7134], ["O", 0.6717, 0.2305, 0.2444], ["O", 0.1369, 0.2308, 0.6526], ["Si", 0.9595, 0.0061, 0.4438], ["Si", 0.9777, 0.7439, 0.669], ["O", 0.3052, 0.471, 0.2073], ["N", 0.7435, 0.1155, 0.8664], ["O", 0.0069, 0.6513, 0.0215], ["N", 0.5372, 0.1176, 0.1005], ["O", 0.6346, 0.5619, 0.1268], ["Si", 0.0733, 0.7862, 0.4217], ["O", 0.4527, 0.3235, 0.2269], ["Ti", 0.2354, 0.6123, 0.2737], ["Ti", 0.618, 0.1964, 0.8027], ["O", 0.5723, 0.4937, 0.9376], ["Si", 0.6808, 0.4825, 0.0224], ["Si", 0.975, 0.9788, 0.7648], ["N", 0.3278, 0.4821, 0.4151], ["O", 0.5575, 0.7309, 0.4298], ["O", 0.6152, 0.9586, 0.257], ["N", 0.4014, 0.9324, 0.3719], ["O", 0.3418, 0.9804, 0.6918], ["N", 0.103, 0.6507, 0.3541], ["Si", 0.375, 0.8419, 0.6801], ["O", 0.3351, 0.7118, 0.3415], ["O", 0.6111, 0.0054, 0.4761], ["O", 0.4997, 0.8403, 0.739], ["N", 0.8933, 0.2861, 0.1306], ["N", 0.9477, 0.1193, 0.7149], ["O", 0.7023, 0.9029, 0.6478], ["Si", 0.1607, 0.8217, 0.8224], ["Si", 0.6423, 0.5324, 0.2613], ["O", 0.314, 0.3693, 0.621], ["O", 0.0731, 0.7314, 0.7662], ["Ti", 0.4409, 0.6247, 0.4705], ["N", 0.9837, 0.8877, 0.3822], ["O", 0.1289, 0.4805, 0.529], ["N", 0.1338, 0.3539, 0.0387], ["O", 0.7319, 0.6387, 0.5497], ["Si", 0.3999, 0.079, 0.0537], ["Si", 0.4488, 0.4361, 0.6603], ["O", 0.7275, 0.6297, 0.3359], ["Si", 0.1417, 0.192, 0.3651], ["O", 0.2837, 0.7927, 0.7715], ["O", 0.1893, 0.375, 0.8121], ["N", 0.4677, 0.1229, 0.3212], ["O", 0.5234, 0.2816, 0.8925], ["N", 0.041, 0.1249, 0.4666], ["N", 0.9254, 0.5, 0.4223], ["O", 0.2046, 0.6683, 0.1347], ["O", 0.108, 0.9503, 0.7994], ["O", 0.8963, 0.9544, 0.8756], ["Si", 0.9308, 0.5643, 0.0931], ["Si", 0.7483, 0.6227, 0.6847], ["Si", 0.2408, 0.4048, 0.4947], ["Si", 0.1436, 0.6692, 0.0114], ["N", 0.8308, 0.4951, 0.0094], ["O", 0.7228, 0.491, 0.7138], ["Si", 0.8494, 0.5484, 0.3078], ["Si", 0.3916, 0.0709, 0.7834], ["O", 0.8779, 0.6594, 0.7117], ["Si", 0.4657, 0.406, 0.9114], ["O", 0.8927, 0.2866, 0.8917], ["Si", 0.8424, 0.1954, 0.7945], ["O", 0.5228, 0.0913, 0.745], ["N", 0.7582, 0.4417, 0.2655], ["O", 0.6761, 0.8941, 0.868], ["Si", 0.0156, 0.1923, 0.6001], ["Ti", 0.2723, 0.3266, 0.1195], ["O", 0.1875, 0.5649, 0.9318], ["Si", 0.7667, 0.9836, 0.9243], ["O", 0.4156, 0.4513, 0.7909], ["N", 0.024, 0.7028, 0.5384], ["O", 0.5543, 0.3435, 0.6484], ["O", 0.8846, 0.6338, 0.205], ["O", 0.7542, 0.8329, 0.4415], ["O", 0.3905, 0.0375, 0.9213], ["O", 0.32, 0.1866, 0.0796], ["Si", 0.6885, 0.7135, 0.4451], ["O", 0.2262, 0.0885, 0.327], ["O", 0.7426, 0.3859, 0.516], ["O", 0.865, 0.2755, 0.361], ["Si", 0.5324, 0.9974, 0.3647], ["Si", 0.3267, 0.8242, 0.4305], ["Si", 0.2389, 0.2868, 0.7217], ["N", 0.522, 0.5224, 0.3295], ["N", 0.3452, 0.4017, 0.991], ["O", 0.9468, 0.8823, 0.6649], ["Si", 0.3466, 0.0383, 0.2868], ["O", 0.8345, 0.0298, 0.4992], ["N", 0.3703, 0.7715, 0.5548], ["N", 0.4815, 0.5518, 0.5929], ["O", 0.3515, 0.9921, 0.1534], ["Si", 0.8376, 0.3424, 0.0065]]}, "structure_after_r2scan": {"lattice_angstrom": [[11.748, -0.067, 0.163], [-0.067, 11.575, -0.168], [0.163, -0.168, 11.808]], "sites_fractional": [["O", 0.2143, 0.2756, 0.4456], ["O", 0.9472, 0.3077, 0.5655], ["O", 0.6991, 0.3391, 0.0254], ["N", 0.1139, 0.27, 0.2469], ["Si", 0.6414, 0.0122, 0.1325], ["O", 0.3211, 0.1933, 0.77], ["O", 0.1621, 0.7992, 0.9562], ["Si", 0.795, 0.2971, 0.2426], ["Si", 0.6911, 0.3717, 0.646], ["Si", 0.535, 0.2052, 0.2194], ["N", 0.7526, 0.9741, 0.0629], ["Si", 0.6305, 0.8445, 0.7494], ["Si", 0.037, 0.3318, 0.1495], ["O", 0.6662, 0.7106, 0.7551], ["Si", 0.7223, 0.9485, 0.5182], ["O", 0.0078, 0.4718, 0.1667], ["Si", 0.8712, 0.3599, 0.4664], ["Si", 0.4119, 0.4422, 0.3006], ["Si", 0.2095, 0.4298, 0.9396], ["Si", 0.0481, 0.5708, 0.4665], ["O", 0.1914, 0.8551, 0.434], ["N", 0.7417, 0.2633, 0.7187], ["O", 0.673, 0.2239, 0.2401], ["O", 0.1378, 0.2314, 0.649], ["Si", 0.958, 0.0023, 0.441], ["Si", 0.9784, 0.7428, 0.6681], ["O", 0.3086, 0.4712, 0.2106], ["N", 0.7457, 0.1197, 0.8707], ["O", 0.0072, 0.6581, 0.031], ["N", 0.5396, 0.1121, 0.097], ["O", 0.638, 0.5614, 0.132], ["Si", 0.0722, 0.7832, 0.4204], ["O", 0.4577, 0.3243, 0.2238], ["Ti", 0.2375, 0.6151, 0.2665], ["Ti", 0.6195, 0.195, 0.8102], ["O", 0.5748, 0.4957, 0.9425], ["Si", 0.6833, 0.4828, 0.0241], ["Si", 0.9753, 0.9806, 0.7625], ["N", 0.3318, 0.478, 0.4187], ["O", 0.5569, 0.7331, 0.4401], ["O", 0.6163, 0.9593, 0.2561], ["N", 0.4001, 0.9327, 0.3713], ["O", 0.3406, 0.982, 0.6902], ["N", 0.1054, 0.6451, 0.3527], ["Si", 0.3718, 0.842, 0.6793], ["O", 0.3382, 0.7096, 0.3397], ["O", 0.6088, 0.0099, 0.4739], ["O", 0.4966, 0.8404, 0.7333], ["N", 0.8935, 0.2826, 0.1279], ["N", 0.9479, 0.1205, 0.7128], ["O", 0.6986, 0.9122, 0.6473], ["Si", 0.1573, 0.8243, 0.8226], ["Si", 0.6444, 0.5309, 0.264], ["O", 0.314, 0.3693, 0.6217], ["O", 0.0707, 0.732, 0.7652], ["Ti", 0.4393, 0.6242, 0.4756], ["N", 0.9815, 0.8807, 0.3787], ["O", 0.1288, 0.4776, 0.5286], ["N", 0.1362, 0.349, 0.0385], ["O", 0.7339, 0.6403, 0.5505], ["Si", 0.402, 0.0744, 0.0518], ["Si", 0.4497, 0.4381, 0.6613], ["O", 0.7275, 0.6281, 0.3411], ["Si", 0.1415, 0.1904, 0.3604], ["O", 0.2817, 0.7935, 0.773], ["O", 0.1881, 0.3761, 0.813], ["N", 0.4672, 0.1235, 0.3181], ["O", 0.5198, 0.282, 0.8966], ["N", 0.0422, 0.122, 0.4636], ["N", 0.926, 0.4948, 0.4226], ["O", 0.2084, 0.6772, 0.1331], ["O", 0.1065, 0.9537, 0.7993], ["O", 0.8929, 0.9541, 0.8705], ["Si", 0.9324, 0.5665, 0.0994], ["Si", 0.7473, 0.6249, 0.6842], ["Si", 0.2424, 0.4021, 0.4963], ["Si", 0.143, 0.6762, 0.0141], ["N", 0.8335, 0.4959, 0.0158], ["O", 0.718, 0.4928, 0.7132], ["Si", 0.8496, 0.5458, 0.3135], ["Si", 0.3911, 0.073, 0.783], ["O", 0.8771, 0.6582, 0.7116], ["Si", 0.466, 0.4098, 0.9125], ["O", 0.8973, 0.2914, 0.8901], ["Si", 0.8434, 0.1992, 0.7947], ["O", 0.5236, 0.092, 0.7458], ["N", 0.7583, 0.4382, 0.268], ["O", 0.6669, 0.9031, 0.867], ["Si", 0.0165, 0.1917, 0.5975], ["Ti", 0.2737, 0.3266, 0.1177], ["O", 0.1843, 0.5667, 0.9351], ["Si", 0.7651, 0.9858, 0.9235], ["O", 0.4191, 0.4531, 0.7931], ["N", 0.0244, 0.7004, 0.537], ["O", 0.5525, 0.343, 0.6462], ["O", 0.8882, 0.634, 0.2155], ["O", 0.7527, 0.8349, 0.4418], ["O", 0.388, 0.0366, 0.9185], ["O", 0.3254, 0.1854, 0.0825], ["Si", 0.6873, 0.7139, 0.4502], ["O", 0.2252, 0.0855, 0.3181], ["O", 0.7428, 0.3772, 0.5177], ["O", 0.8637, 0.2689, 0.3578], ["Si", 0.5309, 0.9997, 0.3641], ["Si", 0.3246, 0.8236, 0.4304], ["Si", 0.2384, 0.2865, 0.7208], ["N", 0.5218, 0.5258, 0.3303], ["N", 0.3424, 0.4054, 0.9907], ["O", 0.9494, 0.8824, 0.6618], ["Si", 0.3477, 0.0351, 0.2839], ["O", 0.8331, 0.0332, 0.4972], ["N", 0.3627, 0.7712, 0.5535], ["N", 0.4804, 0.5561, 0.5965], ["O", 0.3543, 0.9864, 0.1502], ["Si", 0.8398, 0.3424, 0.0081]]}, "run_times": ["r²SCAN and HSE06 on the channel's crystal in our DFT code (8 atoms): 8 s on 16 vCPUs (Intel Xeon).", "melt, quench and vibrations of the glass with PET-MAD, 6 runs (115 atoms): 1,601 to 1,998 s each on 4 vCPUs (Intel Xeon).", "r²SCAN relaxation of the glass in our DFT code, 6 runs (115 atoms): 264 to 386 s each on 16 vCPUs (Intel Xeon).", "levels of the glass in our DFT code, once with HSE06 and twice with dielectric-dependent PBE0, 6 runs (115 atoms): 275 to 444 s each on 16 vCPUs (Intel Xeon).", "melt and quench of the insulator on the channel with PET-MAD, 10 runs (288 atoms): 692 to 4,522 s each on 16 vCPUs (AMD EPYC, Intel Xeon).", "r²SCAN relaxation of the stack in our DFT code, 10 runs (384 atoms): 198 to 765 s each on 16 vCPUs (Intel Xeon)."]}